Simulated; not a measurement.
{"formula": "IrTaO4", "space_group": "I4_1md", "property": "refractive index and optical absorption", "method": {"name": "r²SCAN by independent particles, moved to HSE06's gap, without excitons, local fields, phonons or spin–orbit coupling", "program": "dft", "known_error": "In our tests on 54 crystals with direct gaps over 1.2 eV, it missed the refractive index measured below the gap by 3% on average, while Abbe numbers were about a quarter too high, and absorption near the edge was often only half the measured."}, "notes": ["If p, d or f levels of Ir form a band edge, spin–orbit coupling mixes them, which can brighten a weak or forbidden transition, though not one that parity forbids, and can shrink the spread between polarisations.", "If this gap lies between the filled and the empty d levels of Ir, excitations within that shell can absorb light far below it.", "The onsets share the error of HSE06's gap. We have no test on such crystals, and in our tests on nine compounds of Pd, Pt or Ir without moments, none an oxide, fluoride or chloride, HSE06 missed the measured gap by 0.3 eV on average, either way.", "Coordinates of k are in the reciprocal axes of the conventional cell.", "The remaining notes are on the crystal's structure and ground state.", "In our tests on compounds of Rh, Ir, Pd, Pt or Au with oxygen or a halogen, the gap in r²SCAN was typically 30 to 50% narrower than HSE06's, which may itself be too wide.", "With spin–orbit coupling a gap in r²SCAN is usually too narrow, so it needn't be nearer the real one than the gap without."], "caution": "Some of these results are doubtful; see the notes after them.", "values": {"refractive_index_at_long_wavelengths": 2.6, "electronic_permittivity": 6.74, "refractive_index_at_589_nm": 2.8, "birefringence_at_long_wavelengths": 0.049, "birefringence_at_589_nm": 0.007, "abbe_number": null, "onset_of_direct_absorption_at_1_per_μm_eV": 2.6, "onset_above_band_gap_eV": 0.08, "onset_of_direct_absorption_at_10_per_μm_eV": 3.03, "direct_absorption_at_589_nm_per_μm": 0, "efficiency_of_an_ideal_solar_cell_0.5_μm_thick_by_direct_absorption_percent": 10.2}, "structure": {"cell": {"a": 6.756, "c": 5.97}, "sites": [["Ir", "4a", 0, 0, 0], ["Ta", "4a", 0, 0, 0.4809], ["O", "8b", 0, 0.1978, 0.7387], ["O", "8b", 0, 0.2054, 0.2591]], "relaxed_in": "r²SCAN", "starting_structure": "a calculated one from the Alexandria database"}, "ground_state": {"method": "r²SCAN", "program": "dft", "energy_above_hull_meV_per_atom": 95, "magnetic_order": "none"}, "notes_on_the_results": {"notes": ["Every transition is moved up by 1.11 eV, which makes the least direct gap 2.52 eV, as in HSE06. That is also its band gap.", "The transition across r²SCAN's least direct gap, at a point near k = (0, 0, 0.66), is forbidden or nearly so: its Kane energy 2|p|²/m is under 0.01 eV. The first transition at that point whose mean Kane energy is 1 eV or more lies 1.97 eV higher.", "Some polarisation reaches 1 per μm at 2.57 eV, and at 2.75 eV all of them do, a spread of 0.18 eV. By axis, it is first reached at 2.57 eV across c and 2.75 eV along c.", "Up to 10 eV, the mean ε₂, smoothed, has peaks of 5.9 at 3.5 eV, 7.0 at 4.6 eV and 7.1 at 7.9 eV.", "The mean index rises by 0.2540 from 656 to 486 nm, for an Abbe number of 7.1, which doesn't count, since the crystal absorbs at or near those wavelengths.", "Sunlight (AM1.5G) offers 6.0 mA/cm² above the band gap of 2.52 eV, of which a film 500 nm thick on a mirror, with no reflection at its front, absorbs 5.0. With only the radiative loss of a perfect absorber with that gap, a film's efficiency would be 10.2%.", "Spin–orbit coupling, which is left out, narrows the least direct gap by 0.17 eV, and may move the onsets by as much."]}, "run_times": {"this_property": ["HSE06 single point with band energies (12 atoms, 5×5×5 k-mesh, bands at 6 k-points): 38 s on 16 vCPUs (AMD EPYC).", "r²SCAN single point with independent-particle optics, 2 runs (12 atoms, 5×5×5 k-mesh): 11 s (1 k-point for the optics, 36 empty bands) and 79 s (53 empty bands) on 4 vCPUs (AMD EPYC).", "Together these used 16 vCPU-minutes."]}}